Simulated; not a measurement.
{"series": "interstitial O beside site 99 in a stack of HfO₂/SiO₂ on Si(001), and in stacks of the same bonding, by the channel's share of Ge", "what_changes": "the channel's share of Ge", "about": "These values are gathered from the members' own records, and the series may have further members that aren't given here. A pair of members is compared in the methods that have both. The methods disagree on it if two put it in opposite orders, each by more than any stated margin, and it's otherwise too close to tell if one is within that margin. Signs are counted likewise. A percentage is null where the mean size is within the margin. Agreement between methods doesn't show that they're right.", "quantities": [{"quantity": "the formation energy of charge 0, in eV, with atoms exchanged with their elements", "methods_and_checks": ["Plane-wave PAW DFT, with waves that fade out about a cutoff of 510 eV and end at 561, the one k-point (¼, ¼, ¼) and 0.01 eV of Gaussian smearing. The meta-GGA r²SCAN and the screened hybrid HSE06 each relaxed all the atoms, at a fixed lattice. Each cell is a periodic stack of 200 to 350 atoms or so, and a charge's images are corrected for in a model of layered dielectrics. Each charge has the lowest form that a search found near that site with the charge kept at the defect. Where a level lies outside the stack's gap, one of its charges is only metastable, and may lie several eV over a form that gives its carrier to the bands. A layer's band edges are calculated apart, in the same functional on a k-mesh, and lined up by the potential at its inner atoms. They are the bulk material's, and lack a thin layer's confinement, though a monolayer's are those of the lone sheet. A crystal's have r²SCAN's shift from spin–orbit coupling, which nothing else has, and a glass's lie in the tails of its bands. Against 10 measured levels of dangling bonds at Si and SiC under SiO₂, HSE06 was 0.58 eV off on average (28% of the gap). That failed our check, as it did no better between like cases than predicting no change. On Si its +1/0 levels were on average 0.31 eV too low (28%), and its 0/−1 levels 0.13 eV too high (12%). On SiC those of a C adatom over a second-layer C, which may not be the measured centre, were 2.01 eV too high (62%). Against 46 measured levels of main-group defects in bulk crystals, placed in the middle of such stacks' channels, HSE06 gave a value for 43, and was 0.13 eV off on average (7% of the gap). That missed our marks, but beat predicting no change between like cases. Against 24 measured levels of transition metals placed likewise, HSE06 was 0.18 eV off on average (13% of the gap). That passed our check. Against 9 measured levels in insulators, which are less surely assigned, HSE06 gave a value for 7, and was 0.54 eV off on average (8% of the insulator's calculated gap), mostly too low. That missed our marks, but beat predicting no change between like cases. Against 36 measured valence offsets at insulators, HSE06 was 0.73 eV off on average (36% of their size), mostly too low. That missed our marks, but beat predicting no change between like cases. HSE06's isotropic hyperfine couplings were a median of 22% from 9 measured ones. That missed our marks, but beat predicting no change between like cases."], "members": [{"member": "0%: interstitial O, 0.6 Å into the Si from interface 1, the upper (001) face of Si under SiO₂ (started beside O99), from the valence edge of Si", "note": "In HSE06's charge 0 the added atom has displaced one of the stack's own, which leaves O107 as the interstitial. A cell of twice the area moves HSE06's energy of charge 0 by +0.15 eV, so the values aren't converged to better than that.", "HSE06": -4.43, "HISS": -4.79, "r²SCAN": -4.58}, {"member": "25%: interstitial O, 0.0 Å into the Si₀.₇₅Ge₀.₂₅ from interface 1, the upper (001) face of Si₀.₇₅Ge₀.₂₅ under SiO₂ (started beside O99), from the valence edge of Si₀.₇₅Ge₀.₂₅", "note": "In HSE06's charge −1 and −2 the defect's rebonding has left Ge87 short of a bond, about 5 Å away and 1.7 Å into the Si₀.₇₅Ge₀.₂₅ from interface 1, the upper (001) face of Si₀.₇₅Ge₀.₂₅ under SiO₂. In charge −1 an unpaired electron is centred there. A carrier on such an atom counts as staying at the defect, but the place given and the model of the images don't follow it there. In HSE06's charge 0 the added atom has pushed one of the stack's own over 2 Å away. The place given is the added atom's, and the trap may lie several Å from it. A cell of twice the area moves HSE06's energy of charge 0 by +0.18 eV and −1 by +0.21 eV, so the values aren't converged to better than that.", "HSE06": -3.87, "HISS": -4.17, "r²SCAN": -4.03}, {"member": "50%: interstitial O, 0.1 Å into the amorphous SiO₂ from interface 1, the upper (001) face of Si₀.₅Ge₀.₅ under SiO₂ (started beside O99), from the valence edge of Si₀.₅Ge₀.₅", "note": "In charge −2 the atoms ended in different forms in HSE06 and r²SCAN, so part of their difference is one of structure. In HSE06's charge 0, −1 and −2 the added atom has pushed one of the stack's own over 2 Å away. The place given is the added atom's, and the trap may lie several Å from it. A cell of twice the area moves HSE06's energy of charge 0 by +0.19 eV and −1 by +0.22 eV, so the values aren't converged to better than that.", "HSE06": -3.88, "HISS": -4.19, "r²SCAN": -4.04}], "agreement": {"margin": 0.05, "all methods": {"on_each_member's_sign": {"agree": 3, "disagree": 0}, "on_each_pair's_order": {"agree": 2, "disagree": 0, "too_close_to_tell": 1}}, "HISS against HSE06": {"on_each_member's_sign": {"agree": 3, "disagree": 0}, "on_each_pair's_order": {"agree": 2, "disagree": 0, "too_close_to_tell": 1}, "mean_difference": -0.323, "mean_absolute_difference_as_percent_of_the_mean_size": 8.0, "mean_absolute_difference_in_changes_between_members_as_percent_of_their_mean_size": 10.7}, "r²SCAN against HSE06": {"on_each_member's_sign": {"agree": 3, "disagree": 0}, "on_each_pair's_order": {"agree": 2, "disagree": 0, "too_close_to_tell": 1}, "mean_difference": -0.157, "mean_absolute_difference_as_percent_of_the_mean_size": 3.9, "mean_absolute_difference_in_changes_between_members_as_percent_of_their_mean_size": 1.8}}}, {"quantity": "the formation energy of charge −1, in eV, with atoms exchanged with their elements and the Fermi level at the valence edge that each member names", "methods_and_checks": ["Plane-wave PAW DFT, with waves that fade out about a cutoff of 510 eV and end at 561, the one k-point (¼, ¼, ¼) and 0.01 eV of Gaussian smearing. The meta-GGA r²SCAN and the screened hybrid HSE06 each relaxed all the atoms, at a fixed lattice. Each cell is a periodic stack of 200 to 350 atoms or so, and a charge's images are corrected for in a model of layered dielectrics. Each charge has the lowest form that a search found near that site with the charge kept at the defect. Where a level lies outside the stack's gap, one of its charges is only metastable, and may lie several eV over a form that gives its carrier to the bands. A layer's band edges are calculated apart, in the same functional on a k-mesh, and lined up by the potential at its inner atoms. They are the bulk material's, and lack a thin layer's confinement, though a monolayer's are those of the lone sheet. A crystal's have r²SCAN's shift from spin–orbit coupling, which nothing else has, and a glass's lie in the tails of its bands. Against 10 measured levels of dangling bonds at Si and SiC under SiO₂, HSE06 was 0.58 eV off on average (28% of the gap). That failed our check, as it did no better between like cases than predicting no change. On Si its +1/0 levels were on average 0.31 eV too low (28%), and its 0/−1 levels 0.13 eV too high (12%). On SiC those of a C adatom over a second-layer C, which may not be the measured centre, were 2.01 eV too high (62%). Against 46 measured levels of main-group defects in bulk crystals, placed in the middle of such stacks' channels, HSE06 gave a value for 43, and was 0.13 eV off on average (7% of the gap). That missed our marks, but beat predicting no change between like cases. Against 24 measured levels of transition metals placed likewise, HSE06 was 0.18 eV off on average (13% of the gap). That passed our check. Against 9 measured levels in insulators, which are less surely assigned, HSE06 gave a value for 7, and was 0.54 eV off on average (8% of the insulator's calculated gap), mostly too low. That missed our marks, but beat predicting no change between like cases. Against 36 measured valence offsets at insulators, HSE06 was 0.73 eV off on average (36% of their size), mostly too low. That missed our marks, but beat predicting no change between like cases. HSE06's isotropic hyperfine couplings were a median of 22% from 9 measured ones. That missed our marks, but beat predicting no change between like cases."], "members": [{"member": "25%: interstitial O, 0.3 Å into the amorphous SiO₂ from interface 1, the upper (001) face of Si₀.₇₅Ge₀.₂₅ under SiO₂ (started beside O99), from the valence edge of Si₀.₇₅Ge₀.₂₅", "note": "In HSE06's charge −1 and −2 the defect's rebonding has left Ge87 short of a bond, about 5 Å away and 1.7 Å into the Si₀.₇₅Ge₀.₂₅ from interface 1, the upper (001) face of Si₀.₇₅Ge₀.₂₅ under SiO₂. In charge −1 an unpaired electron is centred there. A carrier on such an atom counts as staying at the defect, but the place given and the model of the images don't follow it there. In HSE06's charge 0 the added atom has pushed one of the stack's own over 2 Å away. The place given is the added atom's, and the trap may lie several Å from it. A cell of twice the area moves HSE06's energy of charge 0 by +0.18 eV and −1 by +0.21 eV, so the values aren't converged to better than that.", "HSE06": -0.85, "HISS": -0.74, "r²SCAN": -1.4}, {"member": "50%: interstitial O, 0.1 Å into the amorphous SiO₂ from interface 1, the upper (001) face of Si₀.₅Ge₀.₅ under SiO₂ (started beside O99), from the valence edge of Si₀.₅Ge₀.₅", "note": "In charge −2 the atoms ended in different forms in HSE06 and r²SCAN, so part of their difference is one of structure. In HSE06's charge 0, −1 and −2 the added atom has pushed one of the stack's own over 2 Å away. The place given is the added atom's, and the trap may lie several Å from it. A cell of twice the area moves HSE06's energy of charge 0 by +0.19 eV and −1 by +0.22 eV, so the values aren't converged to better than that.", "HSE06": -2.01, "HISS": -1.85, "r²SCAN": -2.53}], "agreement": {"margin": 0.05, "all methods": {"on_each_member's_sign": {"agree": 2, "disagree": 0}, "on_each_pair's_order": {"agree": 1, "disagree": 0}}, "HISS against HSE06": {"on_each_member's_sign": {"agree": 2, "disagree": 0}, "on_each_pair's_order": {"agree": 1, "disagree": 0}, "mean_difference": 0.135, "mean_absolute_difference_as_percent_of_the_mean_size": 9.4, "mean_absolute_difference_in_changes_between_members_as_percent_of_their_mean_size": 4.3}, "r²SCAN against HSE06": {"on_each_member's_sign": {"agree": 2, "disagree": 0}, "on_each_pair's_order": {"agree": 1, "disagree": 0}, "mean_difference": -0.535, "mean_absolute_difference_as_percent_of_the_mean_size": 37.4, "mean_absolute_difference_in_changes_between_members_as_percent_of_their_mean_size": 2.6}}}, {"quantity": "the formation energy of charge −2, in eV, with atoms exchanged with their elements and the Fermi level at the valence edge that each member names", "methods_and_checks": ["Plane-wave PAW DFT, with waves that fade out about a cutoff of 510 eV and end at 561, the one k-point (¼, ¼, ¼) and 0.01 eV of Gaussian smearing. The meta-GGA r²SCAN and the screened hybrid HSE06 each relaxed all the atoms, at a fixed lattice. Each cell is a periodic stack of 200 to 350 atoms or so, and a charge's images are corrected for in a model of layered dielectrics. Each charge has the lowest form that a search found near that site with the charge kept at the defect. Where a level lies outside the stack's gap, one of its charges is only metastable, and may lie several eV over a form that gives its carrier to the bands. A layer's band edges are calculated apart, in the same functional on a k-mesh, and lined up by the potential at its inner atoms. They are the bulk material's, and lack a thin layer's confinement, though a monolayer's are those of the lone sheet. A crystal's have r²SCAN's shift from spin–orbit coupling, which nothing else has, and a glass's lie in the tails of its bands. Against 10 measured levels of dangling bonds at Si and SiC under SiO₂, HSE06 was 0.58 eV off on average (28% of the gap). That failed our check, as it did no better between like cases than predicting no change. On Si its +1/0 levels were on average 0.31 eV too low (28%), and its 0/−1 levels 0.13 eV too high (12%). On SiC those of a C adatom over a second-layer C, which may not be the measured centre, were 2.01 eV too high (62%). Against 46 measured levels of main-group defects in bulk crystals, placed in the middle of such stacks' channels, HSE06 gave a value for 43, and was 0.13 eV off on average (7% of the gap). That missed our marks, but beat predicting no change between like cases. Against 24 measured levels of transition metals placed likewise, HSE06 was 0.18 eV off on average (13% of the gap). That passed our check. Against 9 measured levels in insulators, which are less surely assigned, HSE06 gave a value for 7, and was 0.54 eV off on average (8% of the insulator's calculated gap), mostly too low. That missed our marks, but beat predicting no change between like cases. Against 36 measured valence offsets at insulators, HSE06 was 0.73 eV off on average (36% of their size), mostly too low. That missed our marks, but beat predicting no change between like cases. HSE06's isotropic hyperfine couplings were a median of 22% from 9 measured ones. That missed our marks, but beat predicting no change between like cases."], "members": [{"member": "25%: interstitial O, 0.5 Å into the amorphous SiO₂ from interface 1, the upper (001) face of Si₀.₇₅Ge₀.₂₅ under SiO₂ (started beside O99), from the valence edge of Si₀.₇₅Ge₀.₂₅", "note": "In HSE06's charge −1 and −2 the defect's rebonding has left Ge87 short of a bond, about 5 Å away and 1.7 Å into the Si₀.₇₅Ge₀.₂₅ from interface 1, the upper (001) face of Si₀.₇₅Ge₀.₂₅ under SiO₂. In charge −1 an unpaired electron is centred there. A carrier on such an atom counts as staying at the defect, but the place given and the model of the images don't follow it there. In HSE06's charge 0 the added atom has pushed one of the stack's own over 2 Å away. The place given is the added atom's, and the trap may lie several Å from it. A cell of twice the area moves HSE06's energy of charge 0 by +0.18 eV and −1 by +0.21 eV, so the values aren't converged to better than that.", "HSE06": 0.16, "HISS": 0.57, "r²SCAN": -0.63}, {"member": "50%: interstitial O, 0.2 Å into the amorphous SiO₂ from interface 1, the upper (001) face of Si₀.₅Ge₀.₅ under SiO₂ (started beside O99), from the valence edge of Si₀.₅Ge₀.₅", "note": "In charge −2 the atoms ended in different forms in HSE06 and r²SCAN, so part of their difference is one of structure. In HSE06's charge 0, −1 and −2 the added atom has pushed one of the stack's own over 2 Å away. The place given is the added atom's, and the trap may lie several Å from it. A cell of twice the area moves HSE06's energy of charge 0 by +0.19 eV and −1 by +0.22 eV, so the values aren't converged to better than that.", "HSE06": -1.04, "HISS": -0.67, "r²SCAN": -1.4}], "agreement": {"margin": 0.05, "all methods": {"on_each_member's_sign": {"agree": 1, "disagree": 1}, "on_each_pair's_order": {"agree": 1, "disagree": 0}}, "HISS against HSE06": {"on_each_member's_sign": {"agree": 2, "disagree": 0}, "on_each_pair's_order": {"agree": 1, "disagree": 0}, "mean_difference": 0.39, "mean_absolute_difference_as_percent_of_the_mean_size": 65.0, "mean_absolute_difference_in_changes_between_members_as_percent_of_their_mean_size": 3.3}, "r²SCAN against HSE06": {"on_each_member's_sign": {"agree": 1, "disagree": 1}, "on_each_pair's_order": {"agree": 1, "disagree": 0}, "mean_difference": -0.575, "mean_absolute_difference_as_percent_of_the_mean_size": 95.8, "mean_absolute_difference_in_changes_between_members_as_percent_of_their_mean_size": 35.8}}}, {"quantity": "the level 0/−1, in eV over the valence edge that each member names", "methods_and_checks": ["Plane-wave PAW DFT, with waves that fade out about a cutoff of 510 eV and end at 561, the one k-point (¼, ¼, ¼) and 0.01 eV of Gaussian smearing. The meta-GGA r²SCAN and the screened hybrid HSE06 each relaxed all the atoms, at a fixed lattice. Each cell is a periodic stack of 200 to 350 atoms or so, and a charge's images are corrected for in a model of layered dielectrics. Each charge has the lowest form that a search found near that site with the charge kept at the defect. Where a level lies outside the stack's gap, one of its charges is only metastable, and may lie several eV over a form that gives its carrier to the bands. A layer's band edges are calculated apart, in the same functional on a k-mesh, and lined up by the potential at its inner atoms. They are the bulk material's, and lack a thin layer's confinement, though a monolayer's are those of the lone sheet. A crystal's have r²SCAN's shift from spin–orbit coupling, which nothing else has, and a glass's lie in the tails of its bands. Against 10 measured levels of dangling bonds at Si and SiC under SiO₂, HSE06 was 0.58 eV off on average (28% of the gap). That failed our check, as it did no better between like cases than predicting no change. On Si its +1/0 levels were on average 0.31 eV too low (28%), and its 0/−1 levels 0.13 eV too high (12%). On SiC those of a C adatom over a second-layer C, which may not be the measured centre, were 2.01 eV too high (62%). Against 46 measured levels of main-group defects in bulk crystals, placed in the middle of such stacks' channels, HSE06 gave a value for 43, and was 0.13 eV off on average (7% of the gap). That missed our marks, but beat predicting no change between like cases. Against 24 measured levels of transition metals placed likewise, HSE06 was 0.18 eV off on average (13% of the gap). That passed our check. Against 9 measured levels in insulators, which are less surely assigned, HSE06 gave a value for 7, and was 0.54 eV off on average (8% of the insulator's calculated gap), mostly too low. That missed our marks, but beat predicting no change between like cases. Against 36 measured valence offsets at insulators, HSE06 was 0.73 eV off on average (36% of their size), mostly too low. That missed our marks, but beat predicting no change between like cases. HSE06's isotropic hyperfine couplings were a median of 22% from 9 measured ones. That missed our marks, but beat predicting no change between like cases."], "members": [{"member": "25%: interstitial O, in charge 0, 0.0 Å into the Si₀.₇₅Ge₀.₂₅ from interface 1, the upper (001) face of Si₀.₇₅Ge₀.₂₅ under SiO₂; in charge −1, 0.3 Å into the amorphous SiO₂ from interface 1, the upper (001) face of Si₀.₇₅Ge₀.₂₅ under SiO₂ (started beside O99), from the valence edge of Si₀.₇₅Ge₀.₂₅", "note": "In HSE06 these two charges are never the lowest together. In HSE06's charge −1 and −2 the defect's rebonding has left Ge87 short of a bond, about 5 Å away and 1.7 Å into the Si₀.₇₅Ge₀.₂₅ from interface 1, the upper (001) face of Si₀.₇₅Ge₀.₂₅ under SiO₂. In charge −1 an unpaired electron is centred there. A carrier on such an atom counts as staying at the defect, but the place given and the model of the images don't follow it there. In HSE06's charge 0 the added atom has pushed one of the stack's own over 2 Å away. The place given is the added atom's, and the trap may lie several Å from it. A cell of twice the area moves HSE06's energy of charge 0 by +0.18 eV and −1 by +0.21 eV, so the values aren't converged to better than that.", "HSE06": 3.01, "HISS": 3.43, "TASK": 3.34, "r²SCAN": 2.63}, {"member": "50%: interstitial O, in charge 0, 0.1 Å into the amorphous SiO₂ from interface 1, the upper (001) face of Si₀.₅Ge₀.₅ under SiO₂; in charge −1, 0.1 Å into the amorphous SiO₂ from interface 1, the upper (001) face of Si₀.₅Ge₀.₅ under SiO₂ (started beside O99), from the valence edge of Si₀.₅Ge₀.₅", "note": "In HSE06 these two charges are never the lowest together. In charge −2 the atoms ended in different forms in HSE06 and r²SCAN, so part of their difference is one of structure. In HSE06's charge 0, −1 and −2 the added atom has pushed one of the stack's own over 2 Å away. The place given is the added atom's, and the trap may lie several Å from it. A cell of twice the area moves HSE06's energy of charge 0 by +0.19 eV and −1 by +0.22 eV, so the values aren't converged to better than that.", "HSE06": 1.87, "HISS": 2.34, "TASK": 1.71, "r²SCAN": 1.51}], "agreement": {"margin": 0.05, "HISS against HSE06": {"on_each_member's_sign": {"agree": 2, "disagree": 0}, "on_each_pair's_order": {"agree": 1, "disagree": 0}, "mean_difference": 0.445, "mean_absolute_difference_as_percent_of_the_mean_size": 18.2, "mean_absolute_difference_in_changes_between_members_as_percent_of_their_mean_size": 4.4}, "TASK against HSE06": {"on_each_member's_sign": {"agree": 2, "disagree": 0}, "on_each_pair's_order": {"agree": 1, "disagree": 0}, "mean_difference": 0.085, "mean_absolute_difference_as_percent_of_the_mean_size": 10.0, "mean_absolute_difference_in_changes_between_members_as_percent_of_their_mean_size": 43.0}, "r²SCAN against HSE06": {"on_each_member's_sign": {"agree": 2, "disagree": 0}, "on_each_pair's_order": {"agree": 1, "disagree": 0}, "mean_difference": -0.37, "mean_absolute_difference_as_percent_of_the_mean_size": 15.2, "mean_absolute_difference_in_changes_between_members_as_percent_of_their_mean_size": 1.8}}}, {"quantity": "the level 0/−2, in eV over the valence edge that each member names", "methods_and_checks": ["Plane-wave PAW DFT, with waves that fade out about a cutoff of 510 eV and end at 561, the one k-point (¼, ¼, ¼) and 0.01 eV of Gaussian smearing. The meta-GGA r²SCAN and the screened hybrid HSE06 each relaxed all the atoms, at a fixed lattice. Each cell is a periodic stack of 200 to 350 atoms or so, and a charge's images are corrected for in a model of layered dielectrics. Each charge has the lowest form that a search found near that site with the charge kept at the defect. Where a level lies outside the stack's gap, one of its charges is only metastable, and may lie several eV over a form that gives its carrier to the bands. A layer's band edges are calculated apart, in the same functional on a k-mesh, and lined up by the potential at its inner atoms. They are the bulk material's, and lack a thin layer's confinement, though a monolayer's are those of the lone sheet. A crystal's have r²SCAN's shift from spin–orbit coupling, which nothing else has, and a glass's lie in the tails of its bands. Against 10 measured levels of dangling bonds at Si and SiC under SiO₂, HSE06 was 0.58 eV off on average (28% of the gap). That failed our check, as it did no better between like cases than predicting no change. On Si its +1/0 levels were on average 0.31 eV too low (28%), and its 0/−1 levels 0.13 eV too high (12%). On SiC those of a C adatom over a second-layer C, which may not be the measured centre, were 2.01 eV too high (62%). Against 46 measured levels of main-group defects in bulk crystals, placed in the middle of such stacks' channels, HSE06 gave a value for 43, and was 0.13 eV off on average (7% of the gap). That missed our marks, but beat predicting no change between like cases. Against 24 measured levels of transition metals placed likewise, HSE06 was 0.18 eV off on average (13% of the gap). That passed our check. Against 9 measured levels in insulators, which are less surely assigned, HSE06 gave a value for 7, and was 0.54 eV off on average (8% of the insulator's calculated gap), mostly too low. That missed our marks, but beat predicting no change between like cases. Against 36 measured valence offsets at insulators, HSE06 was 0.73 eV off on average (36% of their size), mostly too low. That missed our marks, but beat predicting no change between like cases. HSE06's isotropic hyperfine couplings were a median of 22% from 9 measured ones. That missed our marks, but beat predicting no change between like cases."], "members": [{"member": "25%: interstitial O, in charge 0, 0.0 Å into the Si₀.₇₅Ge₀.₂₅ from interface 1, the upper (001) face of Si₀.₇₅Ge₀.₂₅ under SiO₂; in charge −2, 0.5 Å into the amorphous SiO₂ from interface 1, the upper (001) face of Si₀.₇₅Ge₀.₂₅ under SiO₂ (started beside O99), from the valence edge of Si₀.₇₅Ge₀.₂₅", "note": "In HSE06's charge −1 and −2 the defect's rebonding has left Ge87 short of a bond, about 5 Å away and 1.7 Å into the Si₀.₇₅Ge₀.₂₅ from interface 1, the upper (001) face of Si₀.₇₅Ge₀.₂₅ under SiO₂. In charge −1 an unpaired electron is centred there. A carrier on such an atom counts as staying at the defect, but the place given and the model of the images don't follow it there. In HSE06's charge 0 the added atom has pushed one of the stack's own over 2 Å away. The place given is the added atom's, and the trap may lie several Å from it. A cell of twice the area moves HSE06's energy of charge 0 by +0.18 eV and −1 by +0.21 eV, so the values aren't converged to better than that.", "HSE06": 2.01, "HISS": 2.37, "TASK": 2.09, "r²SCAN": 1.7}, {"member": "50%: interstitial O, in charge 0, 0.1 Å into the amorphous SiO₂ from interface 1, the upper (001) face of Si₀.₅Ge₀.₅ under SiO₂; in charge −2, 0.2 Å into the amorphous SiO₂ from interface 1, the upper (001) face of Si₀.₅Ge₀.₅ under SiO₂ (started beside O99), from the valence edge of Si₀.₅Ge₀.₅", "note": "In charge −2 the atoms ended in different forms in HSE06 and r²SCAN, so part of their difference is one of structure. In HSE06's charge 0, −1 and −2 the added atom has pushed one of the stack's own over 2 Å away. The place given is the added atom's, and the trap may lie several Å from it. A cell of twice the area moves HSE06's energy of charge 0 by +0.19 eV and −1 by +0.22 eV, so the values aren't converged to better than that.", "HSE06": 1.42, "HISS": 1.76, "TASK": 1.27, "r²SCAN": 1.32}], "agreement": {"margin": 0.05, "HISS against HSE06": {"on_each_member's_sign": {"agree": 2, "disagree": 0}, "on_each_pair's_order": {"agree": 1, "disagree": 0}, "mean_difference": 0.35, "mean_absolute_difference_as_percent_of_the_mean_size": 20.4, "mean_absolute_difference_in_changes_between_members_as_percent_of_their_mean_size": 3.4}, "TASK against HSE06": {"on_each_member's_sign": {"agree": 2, "disagree": 0}, "on_each_pair's_order": {"agree": 1, "disagree": 0}, "mean_difference": -0.035, "mean_absolute_difference_as_percent_of_the_mean_size": 6.7, "mean_absolute_difference_in_changes_between_members_as_percent_of_their_mean_size": 39.0}, "r²SCAN against HSE06": {"on_each_member's_sign": {"agree": 2, "disagree": 0}, "on_each_pair's_order": {"agree": 1, "disagree": 0}, "mean_difference": -0.205, "mean_absolute_difference_as_percent_of_the_mean_size": 12.0, "mean_absolute_difference_in_changes_between_members_as_percent_of_their_mean_size": 35.6}}}, {"quantity": "the level −1/−2, in eV over the valence edge that each member names", "methods_and_checks": ["Plane-wave PAW DFT, with waves that fade out about a cutoff of 510 eV and end at 561, the one k-point (¼, ¼, ¼) and 0.01 eV of Gaussian smearing. The meta-GGA r²SCAN and the screened hybrid HSE06 each relaxed all the atoms, at a fixed lattice. Each cell is a periodic stack of 200 to 350 atoms or so, and a charge's images are corrected for in a model of layered dielectrics. Each charge has the lowest form that a search found near that site with the charge kept at the defect. Where a level lies outside the stack's gap, one of its charges is only metastable, and may lie several eV over a form that gives its carrier to the bands. A layer's band edges are calculated apart, in the same functional on a k-mesh, and lined up by the potential at its inner atoms. They are the bulk material's, and lack a thin layer's confinement, though a monolayer's are those of the lone sheet. A crystal's have r²SCAN's shift from spin–orbit coupling, which nothing else has, and a glass's lie in the tails of its bands. Against 10 measured levels of dangling bonds at Si and SiC under SiO₂, HSE06 was 0.58 eV off on average (28% of the gap). That failed our check, as it did no better between like cases than predicting no change. On Si its +1/0 levels were on average 0.31 eV too low (28%), and its 0/−1 levels 0.13 eV too high (12%). On SiC those of a C adatom over a second-layer C, which may not be the measured centre, were 2.01 eV too high (62%). Against 46 measured levels of main-group defects in bulk crystals, placed in the middle of such stacks' channels, HSE06 gave a value for 43, and was 0.13 eV off on average (7% of the gap). That missed our marks, but beat predicting no change between like cases. Against 24 measured levels of transition metals placed likewise, HSE06 was 0.18 eV off on average (13% of the gap). That passed our check. Against 9 measured levels in insulators, which are less surely assigned, HSE06 gave a value for 7, and was 0.54 eV off on average (8% of the insulator's calculated gap), mostly too low. That missed our marks, but beat predicting no change between like cases. Against 36 measured valence offsets at insulators, HSE06 was 0.73 eV off on average (36% of their size), mostly too low. That missed our marks, but beat predicting no change between like cases. HSE06's isotropic hyperfine couplings were a median of 22% from 9 measured ones. That missed our marks, but beat predicting no change between like cases."], "members": [{"member": "25%: interstitial O, in charge −1, 0.3 Å into the amorphous SiO₂ from interface 1, the upper (001) face of Si₀.₇₅Ge₀.₂₅ under SiO₂; in charge −2, 0.5 Å into the amorphous SiO₂ from interface 1, the upper (001) face of Si₀.₇₅Ge₀.₂₅ under SiO₂ (started beside O99), from the valence edge of Si₀.₇₅Ge₀.₂₅", "note": "In HSE06 these two charges are never the lowest together. In HSE06's charge −1 and −2 the defect's rebonding has left Ge87 short of a bond, about 5 Å away and 1.7 Å into the Si₀.₇₅Ge₀.₂₅ from interface 1, the upper (001) face of Si₀.₇₅Ge₀.₂₅ under SiO₂. In charge −1 an unpaired electron is centred there. A carrier on such an atom counts as staying at the defect, but the place given and the model of the images don't follow it there. In HSE06's charge 0 the added atom has pushed one of the stack's own over 2 Å away. The place given is the added atom's, and the trap may lie several Å from it. A cell of twice the area moves HSE06's energy of charge 0 by +0.18 eV and −1 by +0.21 eV, so the values aren't converged to better than that.", "HSE06": 1.01, "HISS": 1.31, "TASK": 0.84, "r²SCAN": 0.77}, {"member": "50%: interstitial O, in charge −1, 0.1 Å into the amorphous SiO₂ from interface 1, the upper (001) face of Si₀.₅Ge₀.₅ under SiO₂; in charge −2, 0.2 Å into the amorphous SiO₂ from interface 1, the upper (001) face of Si₀.₅Ge₀.₅ under SiO₂ (started beside O99), from the valence edge of Si₀.₅Ge₀.₅", "note": "In HSE06 these two charges are never the lowest together. In charge −2 the atoms ended in different forms in HSE06 and r²SCAN, so part of their difference is one of structure. In HSE06's charge 0, −1 and −2 the added atom has pushed one of the stack's own over 2 Å away. The place given is the added atom's, and the trap may lie several Å from it. A cell of twice the area moves HSE06's energy of charge 0 by +0.19 eV and −1 by +0.22 eV, so the values aren't converged to better than that.", "HSE06": 0.96, "HISS": 1.18, "TASK": 0.83, "r²SCAN": 1.12}], "agreement": {"margin": 0.05, "HISS against HSE06": {"on_each_member's_sign": {"agree": 2, "disagree": 0}, "on_each_pair's_order": {"agree": 0, "disagree": 0, "too_close_to_tell": 1}, "mean_difference": 0.26, "mean_absolute_difference_as_percent_of_the_mean_size": 26.4, "mean_absolute_difference_in_changes_between_members_as_percent_of_their_mean_size": 160.0}, "TASK against HSE06": {"on_each_member's_sign": {"agree": 2, "disagree": 0}, "on_each_pair's_order": {"agree": 0, "disagree": 0, "too_close_to_tell": 1}, "mean_difference": -0.15, "mean_absolute_difference_as_percent_of_the_mean_size": 15.2, "mean_absolute_difference_in_changes_between_members_as_percent_of_their_mean_size": 80.0}, "r²SCAN against HSE06": {"on_each_member's_sign": {"agree": 2, "disagree": 0}, "on_each_pair's_order": {"agree": 0, "disagree": 0, "too_close_to_tell": 1}, "mean_difference": -0.04, "mean_absolute_difference_as_percent_of_the_mean_size": 20.3, "mean_absolute_difference_in_changes_between_members_as_percent_of_their_mean_size": 800.0}}}]}